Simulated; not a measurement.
{"formula": "Eu2O2(SO4)", "space_group": "C2/c", "property": "the elastic constants, and the bulk, shear and Young's moduli, in a hybrid", "method": {"name": "small strains in a hybrid, starting from the crystal as relaxed in r²SCAN0", "program": "dft", "run_in": "r²SCAN0", "as_run": ["The DFT code strained the relaxed crystal in r²SCAN0. Its stresses aren't corrected for its coarse k-mesh, since r²SCAN may not hold this insulator's state."], "in_general": "The crystal is strained slightly along each independent direction, in the hybrid that relaxed it and its own magnetic order. Each cell's atoms are relaxed on a coarse k-mesh, and r²SCAN's change of stress on a fine one corrects for that, except in a magnetic or correlated insulator, or where a strain nearly closes r²SCAN's gap. The moduli are Hill's means at 0 K. The DFT code relaxes the crystal and each strained cell's atoms, and gives the stresses. Our own scripts combine them and fit the constants."}, "caution": "Some of these results are doubtful; see the notes after them.", "structure": {"cell": {"a": 13.752, "b": 4.162, "c": 8.066, "beta": 107.41}, "sites": [["Eu", "8f", 0.1692, 0.0077, 0.084], ["S", "4e", 0, 0.4465, 0.25], ["O", "8f", 0.0006, 0.2376, 0.3976], ["O", "8f", 0.0916, 0.3561, 0.7956], ["O", "8f", 0.2461, 0.4833, 0.6232]], "relaxed_in": "r²SCAN0", "starting_structure": "a measured one from the Crystallography Open Database"}, "values": {"bulk_modulus_in_GPa": 131, "shear_modulus_in_GPa": 53, "Young's_modulus_in_GPa": 140}, "notes_on_the_results": {"notes": ["The DFT code strained the relaxed crystal in r²SCAN0. Its stresses aren't corrected for its coarse k-mesh, since r²SCAN may not hold this insulator's state.", "Elastic constants in GPa (atoms relaxed under strains of about 1%, x along a and y in the plane of a and b): C₁₁ = 185, C₁₂ = 108, C₁₃ = 92.8, C₂₂ = 211, C₂₃ = 87.8, C₃₃ = 206, C₄₄ = 81.3, C₅₅ = 49.0, C₆₆ = 41.6, C₁₅ = −9.3, C₂₅ = 10.3, C₃₅ = 3.5, C₄₆ = −5.1.", "A polycrystal, by Hill's mean: bulk modulus 131 GPa, shear modulus 53.1 GPa, Young's modulus 140 GPa, Poisson's ratio 0.32."]}, "run_times": {"this_calculation": ["r²SCAN0 relaxation in a fixed cell for the elastic constants, 9 runs (18 atoms, 60 k-points, spin-polarised): from 2.6 min (6 steps) to 6.8 min (3 steps) on 16 vCPUs, summing to 43 min."]}}